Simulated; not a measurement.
{"formula": "Y6PtSe2S3", "space_group": "C2/m", "property": "plasma frequency and Fermi velocity", "method": {"name": "r²SCAN", "program": "The DFT code and BoltzTraP2 26.3.1", "known_error": "In our tests on 28 metals, its plasma frequencies missed the measured ones by 13% in the median and were mostly too high, most of all in the magnets Fe and FeSn, at 1.7 and 2.6 times the measured."}, "notes": ["BoltzTraP2 interpolated the bands from 4730 irreducible k-points. The sums over the Fermi surface are at 300 K, without spin–orbit coupling. The plasma frequency is Drude's, unscreened. All electrons are taken to have one mean free path λ, which isn't calculated. Correlations that make electrons heavier are left out."], "structure": {"cell": {"a": 17.531, "b": 3.951, "c": 8.098, "beta": 103.01}, "sites": [["Y", "4i", 0.1634, 0, 0.5948], ["Y", "4i", 0.1657, 0, 0.0735], ["Y", "4i", 0.4971, 0, 0.2405], ["Pt", "2a", 0, 0, 0], ["Se", "4i", 0.3317, 0, 0.6608], ["S", "2c", 0, 0, 0.5], ["S", "4i", 0.3293, 0, 0.1663]], "relaxed_in": "r²SCAN", "starting_structure": "a calculated one from the Alexandria database"}, "values": {"plasma_frequency_eV": 2.82, "rms_fermi_velocity_1e5_m_per_s": 3.9, "resistivity_times_mean_free_path_1e-16_ohm_m2": 26.5, "lowest_plasma_frequency_eV": 2.17, "highest_plasma_frequency_eV": 3.3, "resistivity_times_mean_free_path_along_best_axis_1e-16_ohm_m2": 21.4, "resistivity_times_mean_free_path_along_worst_axis_1e-16_ohm_m2": 38.9}, "ground_state": {"method": "r²SCAN", "program": "dft", "energy_above_hull_meV_per_atom": 21, "magnetic_order": "none"}, "notes_on_the_results": {"notes": ["The plasma frequency is 3.30 eV along b, 2.89 along c and 2.17 normal to the bc plane, with a root mean square of 2.82. On their own k-mesh, these sums have 0.46 states per eV and atom at the Fermi level.", "The resistivity times λ is 21.4 × 10⁻¹⁶ Ω m² along b, 24.5 at 5° from c and 38.9 at 5° from the normal to the bc plane, with a harmonic mean of 26.5."]}, "run_times": {"this_property": ["r²SCAN single point with band energies, 12 runs (12 atoms, 200 k-points): from 10 s (bands at 82 k-points) to 58 s (bands at 1,576 k-points) on 16 vCPUs, summing to 6.4 min.", "BoltzTraP2, band interpolation and Boltzmann transport, 4 runs (12 atoms): from 2 s (5 bands, 82 irreducible k-points) to 12 s (6 bands, 1,796 irreducible k-points) on 4 vCPUs (Intel Xeon), summing to 19 s.", "BoltzTraP2, band interpolation and Boltzmann transport (12 atoms, 6 bands, 4,730 irreducible k-points): 41 s on 32 vCPUs (AMD EPYC).", "Together these used 2.1 vCPU-hours."]}}